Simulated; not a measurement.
{"formula": "La2CuAgSi2", "space_group": "P-6m2", "property": "optical response and colour of a metal", "method": {"name": "r²SCAN", "program": "dft", "known_error": "In our tests on 21 metals, its reflectance near 633 nm missed the measured one by 4 percentage points in the median, but by 19 to 28 in copper, TiN and AuAl₂, and in an earlier test by 38 in VN."}, "notes": ["The spectrum is that of independent particles, without local fields or spin–orbit coupling. The free electrons' damping isn't calculated, but taken as 0.1 eV. The transitions between bands are smeared by 0.1 eV, and their lifetimes, which would smooth peaks and dips, are left out.", "A reflectance is a flat surface's at normal incidence, and the colour is that of its mirror reflection in daylight. They and ε are means over polarisations. The film is free-standing and has that mean ε, and the sunlight is AM1.5G. The sphere is far smaller than the wavelength, and a value for a range is a mean over photon energy.", "r²SCAN misplaces the f levels of La, so the transitions from or to them are unreliable.", "The lowest plasmon is taken as the first energy at which ε₁ rises through zero with an ε₂ under 2, or under 5 if that zero is sharp. The strongest peak of energy loss can lie far higher. Over 8 eV ε₁ often grazes zero, so the plasmon can be many eV wide, and another zero could have counted. Its energy hasn't been tested against measurement."], "structure": {"cell": {"a": 4.362, "c": 8.247}, "sites": [["La", "2g", 0, 0, 0.2445], ["Cu", "1c", "1/3", "2/3", 0], ["Ag", "1f", "2/3", "1/3", 0.5], ["Si", "1d", "1/3", "2/3", 0.5], ["Si", "1e", "2/3", "1/3", 0]], "relaxed_in": "r²SCAN", "starting_structure": "a calculated one from the Open Quantum Materials Database"}, "values": {"unscreened_plasma_energy_of_free_electrons_eV": 2.08, "least_unscreened_plasma_energy_over_polarisations_eV": 0.81, "polarisation_of_plasmon_and_onset": "across c", "lowest_plasmon_eV": 13.06, "interband_onset_eV": null, "reflectance_percent": {"450 nm": 39, "550 nm": 42, "633 nm": 48, "650 nm": 50}, "permittivity_at_633_nm": {"ε1": 0.84, "ε2": 15}, "interband_ε2": {"0.5 eV": 5.7, "0.75 eV": 17, "1 eV": 29, "1.25 eV": 35, "1.5 eV": 21, "2 eV": 14, "3 eV": 11, "5 eV": 9.0}, "colour_CIELAB": {"L*": 71, "a*": 4, "b*": 4, "C*": 6}, "sunlight_absorbed_by_an_opaque_piece_percent": 51, "daylight_through_a_10_nm_film_percent": 35, "width_of_hyperbolic_range_eV": 0.04, "absorption_of_a_small_sphere_in_water_um2_per_um3": {"400 to 700 nm": 16, "700 to 1350 nm": 5.3}, "mean_interband_ε2_from_800_to_2500_nm": 24}, "ground_state": {"method": "r²SCAN", "program": "dft", "energy_above_hull_meV_per_atom": 26, "magnetic_order": "none"}, "notes_on_the_results": {"notes": ["The free electrons' plasma energy is 2.08 eV (2.5 across c and 0.8 along c). The plasmon is given for light polarised across c, where the crystal conducts best. That polarisation's ε₁ first rises through zero at 0.47 eV, but with an ε₂ of 10 that is too damped to count as a plasmon. The lowest zero that is sharp, or has little loss, is the plasmon at 13.06 eV. By axis, the lowest plasmons are: none under 8 eV (a zero at 0.47 eV is too damped) across c and 7.39 eV (a zero at 0.11 eV is too damped) along c.", "Up to 8 eV, the mean ε₂ of the transitions between bands has a local peak of 37 at 1.2 eV. For light polarised across c, the ε₂ of the transitions between bands is already over 1 at 0.3 eV, the lowest energy that is looked at, so no onset is given. A clear window, in which it stays under 1 just above the plasmon, is looked for only where the plasmon lies under 5 eV.", "At 633 nm, depending on the polarisation, it reflects 47% across c and 50% along c, a contrast of 2 points by the unrounded values.", "The absorption of a small sphere of it in water has no strong, clear peak between 0.5 and 5 eV, but rises to 52 μm² per μm³ by 5 eV. The sphere's plasmon needs ε₁ near −3.5 and a small ε₂.", "From 4.61 eV to 5.47 eV, ε₁ is negative for one polarisation and positive for another, and that is the widest of several such stretches. But to count as hyperbolic it has to be larger in size than ε₂ in both, and no such range is 0.05 eV wide. Within that stretch it comes nearest at 4.88 eV, where ε is 1.7 + 8.7i across c and −2.5 + 9.6i along c."]}, "run_times": {"this_property": ["r²SCAN single point with independent-particle optics (6 atoms, 600 k-points, 99 bands, k·p interpolation between the k-points): 79 s on 4 vCPUs (AMD EPYC)."]}}